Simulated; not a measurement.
{"formula": "Li2BeBr4", "space_group": "I-42m", "property": "effective masses", "method": {"name": "r²SCAN+rVV10 without spin–orbit coupling or phonons, as the bare bands' conductivity masses, averaged over each edge's carriers at 300 K", "program": "The DFT code and BoltzTraP2 26.3.1", "known_error": "We have no test on bands as narrow as its holes', whose masses depend strongly on the functional, and whose real carriers often hop as small polarons, while in our tests the electrons' masses of 12 semiconductors were 8% off HSE06's."}, "notes": ["A carrier's mass is the harmonic mean over directions.", "The distance to the next band is the least at one k-point, among the states within 0.1 eV of the edge.", "Coordinates of k are in the reciprocal axes of the conventional cell.", "The remaining notes are on the crystal's structure and ground state.", "The gap of a halide in r²SCAN+rVV10 is typically 25 to 35% too narrow, by our tests."], "caution": "Some of these results are doubtful; see the notes after them.", "structure": {"cell": {"a": 5.86, "c": 10.327}, "sites": [["Li", "4d", 0, 0.5, 0.25], ["Be", "2a", 0, 0, 0], ["Br", "8i", 0.2225, 0.2225, 0.1151]], "relaxed_in": "r²SCAN+rVV10", "starting_structure": "a calculated one from the Alexandria database"}, "values": {"electron_mass_mₑ": 0.39, "electron_density_of_states_mass_mₑ": 0.38, "effective_density_of_conduction_states_at_300_K_per_cm3": 6e+18, "conduction_bottom_at": "Γ", "distance_to_the_next_conduction_band_eV": 0.28, "hole_mass_mₑ": 4.1, "hole_masses_by_direction_mₑ": {"in the ab plane": 3.4, "along c": 6.8}, "hole_density_of_states_mass_mₑ": 9.5, "effective_density_of_valence_states_at_300_K_per_cm3": 7.4e+20, "valence_top_at": "near k = (0.53, 0, 0)", "distance_to_the_next_valence_band_eV": 0.06}, "ground_state": {"method": "r²SCAN+rVV10", "program": "dft", "energy_above_hull_meV_per_atom": 17, "magnetic_order": "none"}, "notes_on_the_results": {"notes": ["With spin–orbit coupling the valence top is at Γ, so the holes' masses may differ from these.", "The remaining notes are on the crystal's structure and ground state.", "The crystal lies 17 meV per atom above another structure of this formula, one built by analogy in space group Pnma."]}, "run_times": {"this_property": ["r²SCAN+rVV10 single point with band energies, 3 runs (7 atoms, 75 k-points): from 5 s (bands at 1 k-point) to 12 s (bands at 38 k-points) on 4 vCPUs (Intel Xeon), summing to 28 s.", "r²SCAN+rVV10 single point with band energies, 4 runs (7 atoms, 75 k-points): from 4 s to 9 s (both of those: bands at 320 k-points) on 16 vCPUs, summing to 27 s.", "BoltzTraP2, band interpolation and Boltzmann transport (7 atoms, 6 bands, 490 irreducible k-points): 21 s on 4 vCPUs (AMD EPYC).", "Together these used 10 vCPU-minutes."]}}